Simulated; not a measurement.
{"formula": "Cs2Pu2Cl7", "space_group": "Cmmm", "property": "magnetic ground state among collinear orders", "method": {"name": "r²SCAN+U (U = 1 eV on Pu)", "program": "dft", "known_error": "Our tests don't give its error for the magnetic order of a compound of Np or Pu, and it can choose the wrong order, or give one to a crystal that really has none."}, "notes": ["The moments are spins alone, and a site's is that within a sphere whose radius is about 0.4 of its atom's shortest bond.", "The values with spin–orbit coupling rest on a further run, with no atom moved and the spins started along c. All the others leave it out. A small change in an actinide's spin doesn't show that the coupling matters little.", "The polarisation is averaged over about 0.1 eV.", "In our tests, r²SCAN+U put plutonium's dihalides, Pu₂Cl₅ and Pu₂Br₅ 40 to 110 meV per atom below mixtures of the metal and the trihalide. That is doubtful, since a study of the phase diagram of Pu and PuCl₃ found no lower chloride (Los Alamos report LADC-5728).", "The moments on plutonium are the spins alone, without the orbital moment, which opposes the spin and is usually as large or larger. The real moments on plutonium, and their order, may be quite different, and in many such metals they vanish. With five 5f electrons plutonium's real moment is about 1 μB at most, and with six it is zero, so a larger spin here doesn't mean a larger real moment."], "caution": "Some of these results are doubtful; see the notes after them.", "values": {"magnetic_order": "ferromagnetic", "kind_of_order_is_decided_in_this_method": false, "net_moment_μB_per_formula_unit": 11.0, "magnetisation_T": 0.34, "site_moments_μB": {"Pu": 5.18}, "spin_polarisation_at_fermi_level_percent": 100, "whole_band_gap_of_the_insulating_spin_eV": 5.31, "with_spin_orbit": {"sizes_of_spin_moments_μB": {"Pu": 5.03}, "net_spin_moment_μB_per_formula_unit": 10.73}, "without_it_on_the_same_k_points": {"sizes_of_spin_moments_μB": {"Pu": 5.18}, "net_spin_moment_μB_per_formula_unit": 11.0}, "list_of_orders": [{"order": "parallel spins", "energy_meV_per_magnetic_atom": 0}, {"order": "spins opposed in none of the Pu–Pu pairs at 4.59 Å, none at 4.69 Å, none at 5.94 Å and all at 7.80 Å", "energy_meV_per_magnetic_atom": 0.0}, {"order": "spins opposed in none of the Pu–Pu pairs at 4.59 Å, all at 4.69 Å, all at 5.94 Å and none at 7.80 Å", "energy_meV_per_magnetic_atom": 4.9}, {"order": "spins opposed in none of the Pu–Pu pairs at 4.59 Å, all at 4.69 Å, all at 5.94 Å and all at 7.80 Å", "energy_meV_per_magnetic_atom": 4.9}]}, "structure": {"cell": {"a": 9.103, "b": 10.631, "c": 7.801}, "sites": [["Cs", "4g", 0.2766, 0, 0], ["Pu", "4j", 0, 0.2204, 0.5], ["Cl", "2c", 0.5, 0, 0.5], ["Cl", "4k", 0, 0, 0.2855], ["Cl", "8m", 0.25, 0.25, 0.2763]], "relaxed_in": "r²SCAN+U (U = 1 eV on Pu)", "starting_structure": "a calculated one from the Alexandria database"}, "ground_state": {"method": "r²SCAN+U", "program": "dft", "energy_above_hull_meV_per_atom": 17}, "notes_on_the_results": {"notes": ["By their coarse meshes of k-points, the list's energies can be several meV off.", "The magnetic order is undecided, since the lowest states are too close to rank with confidence. One of them has opposed spins and no net moment, and the values are for another. The pairs that Cl bridges at over 140° are Pu–Cl–Pu at 5.94 Å (180°).", "This is the lowest state found from 12 collinear starts. The list's distances and energies, per Pu, are from rougher runs with fewer k-points, on the structure relaxed from parallel spins. With the full k-points, and relaxed only where that promised a gain, the best other state lies within 0.1 meV per Pu of it. The list leaves out further states, from +7.3 up.", "The electrons with a U may settle in several states, and this is the lowest that a search found in this cell.", "It is a half-metal, with its gap in the minority spin.", "The crystal comes out as a metal with its U, which suits insulators: a U favours moments, and an order of charges or orbitals that would open a gap can be missed."]}}